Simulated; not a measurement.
{"formula": "CaGaSn2", "space_group": "P4/mmm", "property": "optical response and colour of a metal", "method": {"name": "r²SCAN", "program": "dft", "known_error": "In our tests on 21 metals, its reflectance near 633 nm missed the measured one by 4 percentage points in the median, but by 19 to 28 in copper, TiN and AuAl₂, and in an earlier test by 38 in VN."}, "notes": ["The spectrum is that of independent particles, without local fields or spin–orbit coupling. The free electrons' damping isn't calculated, but taken as 0.1 eV. The transitions between bands are smeared by 0.1 eV, and their lifetimes, which would smooth peaks and dips, are left out.", "A reflectance is a flat surface's at normal incidence, and the colour is that of its mirror reflection in daylight. They and ε are means over polarisations. The film is free-standing and has that mean ε, and the sunlight is AM1.5G. The sphere is far smaller than the wavelength, and a value for a range is a mean over photon energy.", "The lowest plasmon is taken as the first energy at which ε₁ rises through zero with an ε₂ under 2, or under 5 if that zero is sharp. The strongest peak of energy loss can lie far higher. Over 8 eV ε₁ often grazes zero, so the plasmon can be many eV wide, and another zero could have counted. Its energy hasn't been tested against measurement.", "The remaining notes are on the crystal's structure and ground state.", "r²SCAN puts grey tin, the reference for Sn, about 0.1 eV per atom too far below white tin, the metal (against the real difference in Mehl et al., arXiv:2010.07168). So a metal's formation energy can be about 0.1 eV too high for each Sn atom, as our fit to measured intermetallics also finds, with a wide scatter. That changes its energy above the hull only where elemental Sn is a competing phase."], "structure": {"cell": {"a": 4.515, "c": 4.817}, "sites": [["Ca", "1a", 0, 0, 0], ["Ga", "1c", 0.5, 0.5, 0], ["Sn", "2e", 0, 0.5, 0.5]], "relaxed_in": "r²SCAN", "starting_structure": "a calculated one from the Alexandria database"}, "values": {"unscreened_plasma_energy_of_free_electrons_eV": 6.8, "least_unscreened_plasma_energy_over_polarisations_eV": 6.17, "polarisation_of_plasmon_and_onset": "across c", "lowest_plasmon_eV": 13.16, "interband_onset_eV": null, "reflectance_percent": {"450 nm": 80, "550 nm": 80, "633 nm": 79, "650 nm": 78}, "permittivity_at_633_nm": {"ε1": -26, "ε2": 26}, "interband_ε2": {"0.5 eV": 125, "0.75 eV": 49, "1 eV": 40, "1.25 eV": 38, "1.5 eV": 35, "2 eV": 24, "3 eV": 6.8, "5 eV": 5.4}, "plasmonic_quality_−ε1/ε2_at_633_nm": 1.0, "colour_CIELAB": {"L*": 91, "a*": -1, "b*": -1, "C*": 1}, "sunlight_absorbed_by_an_opaque_piece_percent": 21, "daylight_through_a_10_nm_film_percent": 15, "width_of_hyperbolic_range_eV": 0.0, "absorption_of_a_small_sphere_in_water_um2_per_um3": {"400 to 700 nm": 8.4, "700 to 1350 nm": 2.6}, "mean_interband_ε2_from_800_to_2500_nm": 48}, "ground_state": {"method": "r²SCAN", "program": "dft", "energy_above_hull_meV_per_atom": 114, "magnetic_order": "none"}, "notes_on_the_results": {"notes": ["The free electrons' plasma energy is 6.80 eV (7.1 across c and 6.2 along c). The plasmon is given for light polarised across c, where the crystal conducts best. With the transitions between bands, the lowest plasmon lies at 13.16 eV, where that polarisation's ε₁ rises through zero and ε₂, with the free electrons' part, is 0.15.", "For light polarised across c, the ε₂ of the transitions between bands is already over 1 at 0.3 eV, the lowest energy that is looked at, so no onset is given. A clear window, in which it stays under 1 just above the plasmon, is looked for only where the plasmon lies under 5 eV.", "At 633 nm, depending on the polarisation, it reflects 80% across c and 76% along c, a contrast of 4 points.", "The absorption of a small sphere of it in water has no strong, clear peak between 0.5 and 5 eV, but rises to 99 μm² per μm³ by 5 eV. The sphere's plasmon needs ε₁ near −3.5 and a small ε₂."]}, "run_times": {"this_property": ["r²SCAN single point with independent-particle optics (4 atoms, 588 k-points, 294-point k-mesh for the optics, 59 bands, k·p interpolation between the k-points): 32 s on 4 vCPUs (AMD EPYC)."]}}